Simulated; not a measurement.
{"formula": "SnSe", "space_group": "Pnma", "property": "the electronic and static permittivities, Born charges and optical vibrations at Γ", "method": {"name": "the dielectric response, starting from the crystal as relaxed in r²SCAN+D3", "program": "our DFT code", "run_in": "r²SCAN+D3", "as_run": ["Our DFT code calculated the response to a field and the vibrations at Γ by perturbation theory in r²SCAN+D3, for the relaxed crystal."], "by_quantity": ["birefringence: r²SCAN+D3, of the electrons alone, at long wavelengths; in size", "refractive index: r²SCAN+D3, of the electrons alone, at long wavelengths"], "in_general": "Perturbation theory gives the electronic permittivity and, except in most magnets, the Born charges. Where it can't take the ground state's functional, another stands in. Harmonic vibrations give the ions' part. Against measurements, r²SCAN's electronic permittivity was typically 5% off (HSE06's 2%), at worst 31% high or 66% low, and the top frequency 3%. Across 120 crystals, r²SCAN's static permittivity was typically 4% off below 20, and 21% above. Our DFT code gives the electrons' response and force constants. A repeat uses VASP. Our own scripts take slopes where runs give only forces or Berry phases, impose symmetry and sum rules, find the modes, and apply Gonze and Lee's formulas.", "caveats": ["In our tests r²SCAN's ε∞ was 7% above measurement in GaAs, but 29% in Cu₂O, whose band edge has d states."]}, "notes": ["Our DFT code calculated the response to a field and the vibrations at Γ by perturbation theory in r²SCAN+D3, for the relaxed crystal."], "caution": "Some of these results are doubtful; see the notes after them.", "structure": {"cell": {"a": 11.527, "b": 4.115, "c": 4.595}, "sites": [["Sn", "4c", 0.1179, 0.25, 0.118], ["Se", "4c", 0.3534, 0.25, 0.0139]], "relaxed_in": "r²SCAN+D3", "starting_structure": "a calculated one from the Materials Project"}, "values": {"electronic_permittivity": 14.83, "static_permittivity": 29.4, "refractive_index": 3.851, "birefringence": 0.251, "lowest_optical_vibration_at_Γ_in_cm⁻¹": 35, "highest_vibration_at_Γ_without_the_longitudinal_shift_in_cm⁻¹": 194, "highest_vibration_at_Γ_with_the_longitudinal_shift_in_cm⁻¹": 194}, "notes_on_the_results": {"notes": ["Electronic permittivity ε∞, with the ions held: 14.59 along a, 15.92 along b and 13.98 along c, with a mean of 14.83. Well below the gap and above the vibrations, the mean gives a refractive index of 3.851, and the birefringence is 0.251. Light that passes straight through the layers has indices of 3.738 and 3.990, which differ by 0.251. In r²SCAN+D3, whose gaps are usually too narrow, the least direct gap is only 1.18 eV, so the index and the figures that follow from it may be too large. In our tests r²SCAN's ε∞ was 7% above measurement in GaAs, but 29% in Cu₂O, whose band edge has d states.", "Born charges in e, as means over directions: Sn +3.49 (principal values +2.96, +3.73 and +3.80), Se −3.49 (principal values −4.06, −3.80 and −2.62).", "Static permittivity, with the ions free and the cell held: 28.0 along a, 35.2 along b and 25.2 along c, with a mean of 29.4. For a field straight across the layers it is 28.0. Of the 14.6 that the ions add to the mean, 6.42 comes from the vibration at 120 cm⁻¹ (kinetic energy 60% Se and 40% Sn), 3.84 from that at 137 cm⁻¹ (61% Se and 39% Sn) and 1.47 from that at 146 cm⁻¹ (52% Sn and 48% Se). The lowest vibration that adds 0.1 or more is at 62 cm⁻¹ (72% Sn and 28% Se), and adds 0.28. The polar vibrations' mean frequency, weighted by what each adds and taken over inverse squares, is 119 cm⁻¹.", "Optical vibrations at Γ, without the longitudinal shift, run from 35 to 194 cm⁻¹, and number 21. The lowest one's kinetic energy is 69% Sn and 31% Se, and the highest one's 65% Se and 35% Sn. With the field that a long polar wave brings, the polar vibrations reach 191 cm⁻¹ at most, so the highest frequency is still the 194 of one that isn't polar."], "on_the_method": {"caveats": ["In r²SCAN+D3, whose gaps are usually too narrow, the least direct gap is only 1.18 eV, so the index and the figures that follow from it may be too large."]}}, "run_times": {"this_calculation": ["Our DFT code, r²SCAN+D3 DFPT Γ-point phonons, permittivity and Born charges with their ground state (8 atoms, 100 k-points, 1,008-point k-mesh for the field's response in a reduced basis): 4.6 min on 16 vCPUs (Intel Xeon)."]}}